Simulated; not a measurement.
{"formula": "NiP4", "space_group": "C2/m", "property": "band gap", "method": {"name": "HSE06, without phonons or spin–orbit coupling", "program": "dft", "known_error": "In our tests HSE06 closed several narrow gaps, of up to 0.3 eV, and an optical one of 0.75 eV. A zero can also be false where the real crystal has a lower symmetry."}, "values": {"band_gap_eV": 0.0}, "structure": {"cell": {"a": 9.691, "b": 3.616, "c": 4.724, "beta": 110.44}, "sites": [["Ni", "2a", 0, 0, 0], ["P", "4i", 0.2279, 0, 0.3435], ["P", "4i", 0.4373, 0, 0.2553]], "relaxed_in": "r²SCAN", "starting_structure": "a calculated one from the Alexandria database"}, "ground_state": {"method": "r²SCAN", "program": "dft", "energy_above_hull_meV_per_atom": 88, "band_gap_eV": 0.0, "magnetic_order": "none"}, "notes_on_the_results": {"notes": ["The remaining notes are on the crystal's structure and ground state.", "Another structure of this formula, one from Alexandria in space group P2_1/c, lies 45 meV per atom below the crystal."]}, "run_times": {"this_property": ["HSE06 single point with band energies (5 atoms, 243 k-points, bands at 12 k-points): 16 s on 16 vCPUs (Intel Xeon)."]}}